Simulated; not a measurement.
{"formula": "V2Ni3Pd2", "space_group": "C2/m", "property": "Bader charges", "method": {"name": "r²SCAN, with Bader's analysis of the density", "program": "our DFT code", "known_error": "In our tests on over 100 crystals, our DFT code's and VASP's mean charges of an element differed by 0.01 e in the median, and by about 0.3 e at most, in perchlorates, where our DFT code's match a calculation with all the electrons."}, "notes": ["Sites are numbered by element in the order of the structure's list, and are given only where an element's atoms differ by 0.05 e or more.", "A Bader charge is not an oxidation state: in a salt it's usually smaller, and in an alloy it also counts how the atoms share the space.", "Our own script averages the atoms' charges, and gives any maximum of the density on a bond between two like atoms of a non-metal or metalloid to those atoms.", "Electrons between the atoms, as in an electride, count as an atom's unless the density has a maximum there.", "The remaining notes are on the crystal's structure and ground state.", "r²SCAN can give a metal moments that are too large, or that the real one lacks, and can choose the wrong order."], "values": {"mean_charges_e": {"V": 1.13, "Ni": -0.32, "Pd": -0.64}, "charges_of_unlike_sites_e": {"Ni1": -0.18, "Ni2": -0.39}, "mean_basin_volumes_Å3": {"V": 9.7, "Ni": 12.0, "Pd": 15.7}}, "structure": {"cell": {"a": 8.317, "b": 3.61, "c": 5.826, "beta": 97.07}, "sites": [["V", "4i", 0.4283, 0, 0.293], ["Ni", "2a", 0, 0, 0], ["Ni", "4i", 0.1338, 0, 0.429], ["Pd", "4i", 0.289, 0, 0.847]], "relaxed_in": "r²SCAN", "starting_structure": "a calculated one from the Alexandria database"}, "ground_state": {"method": "r²SCAN", "program": "our DFT code", "energy_above_hull_meV_per_atom": 71, "magnetic_order": "antiferromagnetic"}, "run_times": {"this_property": ["Our DFT code, r²SCAN single point with Bader charges (14 atoms, 640 k-points, spin-polarised): 5.1 min on 16 vCPUs (AMD EPYC)."]}}